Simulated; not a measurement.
{"title": "Selective deposition: binding and first reactions of MoF₆ [molybdenum hexafluoride] on AlN(0001), with NH₂ on three in four of the top Al atoms and NH₃ on the rest", "notation": "A star marks what is bound to the surface.", "series": [{"series": "Selective deposition: MoF₆ [molybdenum hexafluoride] on each surface", "what_changes": "the surface"}, {"series": "Selective deposition: each precursor on AlN(0001), with NH₂ on three in four of the top Al atoms and NH₃ on the rest", "what_changes": "the precursor"}], "method": {"slab": "The slab was cut from the bulk crystal, with 4 bilayers, and H on three in four of the back's N atoms, which fills its bands. The lowest 2 bilayers and those H are held. The best arrangements from annealing with the learned potential PET-MAD-S were at most 0.01 eV lower in DFT. For this record DFT relaxed all but the 57 held atoms of the slab's 144 (Al₄₈N₆₀H₃₆), in a periodic cell of 10.75 by 10.75 Å at 120° (1.00 nm²) that is 30 Å high.", "dft": "Plane-wave PAW DFT, with a cutoff of 570 eV (around which the plane waves fade out), the Γ point alone, Gaussian smearing of 0.01 eV and a dipole correction. Each gas is one molecule in a box, at the same cutoff. Structures were converged on r²SCAN+rVV10's own forces, to 0.03 eV/Å unless a doubt says otherwise, by our optimiser, in which a learned potential only chooses the next point. Each energy is then a single point with a search for lower electronic states, magnetic ones included. The values in HSE06-D3(BJ), optB88-vdW, rev-vdW-DF2 and ωB97M-V are such single points on r²SCAN+rVV10's structures, and not those methods' own minima or saddles.", "search_for_poses": "Poses of the whole molecule were proposed by the learned potential PET-MAD-S 1.6.0 and another learned potential, from 240 starts and by brief heating. DFT relaxed 7 of the lowest. The bound state is the lowest that stayed whole, of those and of the reactions' own starts, and a lower one may exist.", "search_for_reactions": "The sorts of reaction were chosen by rule, from the molecule's groups and the face's sites. Each was searched with the potential PET-MAD (PET-MAD-S 1.6, learned from r²SCAN without spin), with D3(BJ) added, from many docked starts at a few sites of each kind and from the lowest poses, by climbing from half-made bonds and by driving them. A second search with a learned potential proposed further paths. DFT followed the likeliest paths of the likeliest sorts, going by their tops and by how firmly their products are held. A product is its own path's, and a lower one may lie at another site. A saddle has a negative curvature in DFT, and was followed down on both sides. No barrier was searched for between the gas, the bound state and a path's own start, unless its outcome or doubts say so. A lower path, or another reaction altogether, may exist.", "warnings": "The optimiser's points go through the program's interface for dynamics, which can warn of a trajectory's energy whenever the search jumps to an unrelated structure. A real change of electronic state at a given structure shows against its single point, and is then listed as a doubt.", "states": "All of these are r²SCAN+rVV10's, unless a key names another method. An atom's number is its place in the cell, and a bonded neighbour is any atom within about 1.3 times the sum of the covalent radii, which at a saddle can be a mere contact. Energies count from the surface before the step, with any arriving gas far away. An imaginary wavenumber is from DFT's curvature along a direction that the optimiser's model gave, so its size is a lower limit. A slab's gap and edges are those of the whole thin slab at its k-points, surface states and underside included, so they aren't the material's own. Where a molecule has no bound empty level, its LUMO is a state of its box. The dipole is the whole cell's, and is positive where its positive end is on top. Lists of vibrations hold the other atoms still, and so can give a smaller imaginary one. Positions are those of the molecule and the atoms that hold it, with the vacuum along +z."}, "known_errors": ["This method's transition states missed our check against measurements: r²SCAN+rVV10 put 18 of 19, mostly of small molecules on silicon and metals, lower against the gas than experiments do, and was off by 0.38 eV on average (76% of their mean size, or 3.7 decades in a rate at 250 °C), and rev-vdW-DF2 by 0.30 eV (59%). A second check judged r²SCAN+rVV10's mean errors by pass marks that we fixed beforehand. Its measurements are mostly of small molecules, and its desorptions mostly of weakly bound ones, near 200 K. The 55 free-energy barriers to desorption from metals were 22% off, mostly too high, which passes, but is no better than guessing one value for all (rev-vdW-DF2 was 30% off, mostly too low, and misses). Without Au and Ag r²SCAN+rVV10's error is 32%, which would miss. The 31 on bare oxides and graphite were 18% off, which passes (rev-vdW-DF2 was 29% off, and misses). The 20 prefactors of desorption were 1.5 decades off, mostly too high, which only just passes, but is no better than guessing one value for all. The 16 free-energy barriers to a first reaction on metals were 26% off, mostly too low, which misses (rev-vdW-DF2 was 26% off, mostly too low, and misses). The 14 free-energy barriers to a layer's decomposition on metals were 51% off, mostly too high, which misses, and is no better than guessing one value for all (rev-vdW-DF2 was 50% off, and misses). The worst was four times too high, in a perfect layer that left its fragments no free site, and 3 more layers gave no value. The 10 chances that a precursor reacts at a collision were 4.2 decades off, too high in 8, which misses, and is no better than guessing one value for all (rev-vdW-DF2 was 4.0 decades off, too high in 8, and misses). About half of those references are our estimates from the dose that saturates a face, whereas the calculation is for its best site. The 12 chances that H₂ or CH₄ reacts at a collision with a metal were 1.6 decades off, too high in 12, which passes (rev-vdW-DF2 was 1.0 decades off, too high in 10, and passes). The 43 full layers' densities were 27% off, which misses. On metals the outcome was right for 42 of 43 molecules that react on heating, and 18 of 27 that leave whole, which misses. Another 5 of its slowest cases hadn't ended. No rate was checked for a precursor of Mo, Ru or Hf, on a native oxide, or for any precursor on a layer.", "In r²SCAN+rVV10, 39 bound states moved by 0.02 eV on average (1% of the binding), and by 0.2 eV at most. The tops of 34 fastest reactions moved by 0.11 eV (11% of the barrier): four were lower by 0.1 to 0.5 eV, and three were higher, the worst by 0.8 and 1.2 eV. Once a slower reaction's top fell by 0.5 eV, which made it the fastest. Both searches share their potentials and their rules for sites, so they can miss the same path.", "Outside the rates, energies are electronic ones, extrapolated to no smearing, with no zero-point, thermal or entropy terms and no spin–orbit coupling. They hold for this slab and coverage, and the slab's size wasn't varied for this case.", "The face is one ideal slab, without steps, defects or impurities other than any that its description names, and it carries one such molecule in each cell.", "These are calculated steps on ideal slabs, and no forecast of whether or where a film grows, even where the methods agree. A rule that we built on such steps called 22 of 50 published cases of selective deposition rightly (44%), where always saying “no selectivity” gets 25."], "doubts": ["Some of these results are doubtful; see the notes after them."], "binding": {"value": {"quantity": "adsorption energy, which is negative where it binds. With its sign turned it's the barrier to desorption, if none lies in the way of adsorption", "eV": {"r²SCAN+rVV10": -1.55, "HSE06-D3(BJ)": -1.6, "optB88-vdW": -1.33, "rev-vdW-DF2": -1.18, "ωB97M-V": -1.51}, "agreement": "The slab's 5 methods with dispersion agree on the sign, and span 0.42 eV, or 27% of r²SCAN+rVV10's value."}, "relaxed_poses_above_the_lowest_in_r²SCAN+rVV10_eV": "0.00, 1.06, 1.06, 1.08, 1.09, 1.11, 1.23. These are the relaxations' own energies, before any search for a lower magnetic state.", "held_by": "1 bond between its Mo and the face's N and 8 hydrogen bonds between its F and the face's H", "shortest_distances_Å": {"its Mo to the face's N": 1.79, "its F to the face's H": 1.56}, "its_most_stretched_bond": "Mo–F, by 14%", "states": {"the surface alone": {"bonded_neighbours_Å": {"N133": "H135 1.01, H134 1.01, Al93 1.85", "H134": "N133 1.01"}, "bader_charges_e": {"N133": -1.52, "H134": 0.37}, "gap_eV": {"r²SCAN+rVV10": 2.89, "HSE06-D3(BJ)": 3.47}, "band_edges_from_the_vacuum_eV": {"r²SCAN+rVV10": {"highest_filled": -5.23, "lowest_empty": -2.35}, "HSE06-D3(BJ)": {"highest_filled": -5.87, "lowest_empty": -2.41}}, "dipole_e_Å": -0.86}, "the free molecule": {"bonded_neighbours_Å": {"Mo145": "F150 1.83, F151 1.83, F147 1.83, F149 1.83, F148 1.83, F146 1.83", "F146": "Mo145 1.83"}, "bader_charges_e": {"Mo145": 3.25, "F146": -0.54}, "homo_lumo_gap_eV": {"r²SCAN+rVV10": 4.87, "HSE06-D3(BJ)": 6.23}}, "the bound molecule": {"bonded_neighbours_Å": {"N133": "Mo145 1.79, Al93 1.87", "H134": "N119 1.05", "Mo145": "N133 1.79, F150 1.90, F148 1.93, F149 1.95, F147 1.95, F146 2.03, F151 2.08", "F146": "Mo145 2.03"}, "bader_charges_e": {"N133": -1.47, "H134": 0.52, "Mo145": 2.95, "F146": -0.7, "sum over the atoms from the gas": -1.07}, "gap_eV": {"r²SCAN+rVV10": 2.56, "HSE06-D3(BJ)": 3.11}, "dipole_e_Å": -2.66}}, "vibrations": {"method": "r²SCAN+rVV10, harmonic, with imaginary wavenumbers written as negative", "moving_atoms": "H9F6MoN3", "zero_point_energy_less_the_reactants_eV": 0.14, "wavenumbers_per_cm": [3454, 3438, 3381, 3362, 3216, 3094, 3019, 2945, 2867, 1695, 1669, 1655, 1648, 1450, 1432, 1258, 1146, 1132, 1045, 1006, 970, 863, 817, 799, 708, 681, 638, 584, 566, 541, 529, 511, 506, 473, 442, 428, 423, 413, 386, 371, 349, 343, 338, 315, 301, 297, 288, 259, 252, 228, 200, 169, 131, 117, 107, 84, 45]}, "positions_Å": "Al93 7.20 -0.02 15.17; N119 6.91 -3.20 16.91; N133 7.36 -0.12 17.03; H134 7.49 -2.74 17.65; Mo145 7.49 -0.16 18.82; F146 8.26 -2.04 18.81; F147 5.87 0.91 19.06; F148 6.04 -1.40 19.10; F149 8.06 1.69 18.98; F150 7.80 -0.25 20.69; F151 9.57 -0.07 18.76"}, "reactions": [{"sort": "exchange of its F with the face's N–H", "equation": "N–H* + MoF₆ → N–MoF₅* + HF", "reacting_bonds": {"where_the_path's_search_began": "at an NH₂ bonded to one Al, with the proton of a neighbour, an NH₂ bonded to one Al", "bonds_to_form": ["Mo145–N133"], "bonds_to_break": ["N136–H137", "Mo145–F146"], "pairs_that_the_search_drew_together": ["H137–F146"]}, "outcome": "Two saddles were found on the path.", "doubts": ["Some of these results are doubtful; see the notes after them."], "values": [{"quantity": "barrier, from the bound molecule to the highest later saddle", "eV": {"r²SCAN+rVV10": 0.5, "HSE06-D3(BJ)": 0.38, "optB88-vdW": 0.43, "rev-vdW-DF2": 0.42, "ωB97M-V": 0.52}, "agreement": "The slab's 5 methods with dispersion span 0.14 eV, or 28% of r²SCAN+rVV10's value."}, {"quantity": "energy of the highest later saddle, from the reactants apart", "eV": {"r²SCAN+rVV10": -1.06, "HSE06-D3(BJ)": -1.22, "optB88-vdW": -0.91, "rev-vdW-DF2": -0.76, "ωB97M-V": -0.99}, "agreement": "The slab's 5 methods with dispersion agree on the sign, and span 0.46 eV, or 43% of r²SCAN+rVV10's value."}, {"quantity": "energy of an earlier saddle, which the molecule crosses as it binds, from the reactants apart", "eV": {"r²SCAN+rVV10": -0.07, "HSE06-D3(BJ)": 0.18, "optB88-vdW": 0.08, "rev-vdW-DF2": 0.24}, "agreement": "The slab's 4 methods with dispersion disagree on the sign, and span 0.31 eV, about a value near zero."}, {"quantity": "reaction energy with all the products on the surface, from the reactants apart", "eV": {"r²SCAN+rVV10": -1.58, "HSE06-D3(BJ)": -1.89, "optB88-vdW": -1.5, "rev-vdW-DF2": -1.35, "ωB97M-V": -1.73}, "agreement": "The slab's 5 methods with dispersion agree on the sign, and span 0.54 eV, or 34% of r²SCAN+rVV10's value."}, {"quantity": "reaction energy with the by-product in the gas, from the reactants apart", "eV": {"r²SCAN+rVV10": -0.94, "HSE06-D3(BJ)": -1.32, "optB88-vdW": -0.91, "rev-vdW-DF2": -0.79, "ωB97M-V": -1.13}, "agreement": "The slab's 5 methods with dispersion agree on the sign, and span 0.53 eV, or 56% of r²SCAN+rVV10's value."}, {"quantity": "desorption energy of the by-product, which includes the surface's relaxation afterwards, with no barrier searched for", "eV": {"r²SCAN+rVV10": 0.64, "HSE06-D3(BJ)": 0.57, "optB88-vdW": 0.6, "rev-vdW-DF2": 0.56, "ωB97M-V": 0.6}, "agreement": "The slab's 5 methods with dispersion agree on the sign, and span 0.08 eV, or 12% of r²SCAN+rVV10's value."}], "notes": ["HSE06-D3(BJ)'s values are less sure, since the program warned of saddle 1 (dispersion reference change)."], "states": [{"state": "the path's start", "is": "a minimum", "energy_eV": -1.24, "lengths_Å": {"Mo145–N133": 1.8, "N136–H137": 1.04, "Mo145–F146": 2.08, "H137–F146": 1.57}, "bonded_neighbours_Å": {"N133": "Mo145 1.80, Al93 1.87", "N136": "H135 1.02, H138 1.04, H137 1.04, Al94 1.90", "H137": "N136 1.04", "Mo145": "N133 1.80, F147 1.90, F149 1.93, F151 1.95, F150 1.96, F148 1.99, F146 2.08", "F146": "Mo145 2.08"}, "bader_charges_e": {"N133": -1.49, "N136": -1.46, "H137": 0.52, "Mo145": 2.96, "F146": -0.72, "sum over the atoms from the gas": -1.06}, "gap_eV": {"r²SCAN+rVV10": 2.47, "HSE06-D3(BJ)": 3.02}, "dipole_e_Å": -2.7, "other_bonds_since_the_reactants": "N119–H134 and H135–N136 formed, and N133–H134 and N133–H135 parted"}, {"state": "saddle 1", "is": "a saddle", "energy_eV": -1.06, "lengths_Å": {"Mo145–N133": 1.8, "N136–H137": 1.1, "Mo145–F146": 2.72, "H137–F146": 1.37}, "angles_deg": {"F146–Mo145–N133": 87}, "imaginary_wavenumber_per_cm": 118, "bonded_neighbours_Å": {"N133": "Mo145 1.80, Al93 1.90", "N136": "H135 1.02, H138 1.03, H137 1.10, Al94 1.88", "H137": "N136 1.10", "Mo145": "N133 1.80, F149 1.89, F147 1.89, F151 1.91, F148 1.93, F150 1.93", "F146": "none"}, "bader_charges_e": {"N133": -1.48, "N136": -1.49, "H137": 0.57, "Mo145": 2.94, "F146": -0.77}, "gap_eV": {"r²SCAN+rVV10": 2.42, "HSE06-D3(BJ)": 2.98}, "dipole_e_Å": -2.62, "other_bonds_since_the_reactants": "N119–H134 and H135–N136 formed, and N133–H134 and N133–H135 parted"}, {"state": "intermediate 1", "is": "a minimum", "energy_eV": -1.31, "lengths_Å": {"Mo145–N133": 1.8, "N136–H137": 1.11, "Mo145–F146": 3.78, "H137–F146": 1.39}, "bonded_neighbours_Å": {"N133": "Mo145 1.80, Al93 1.93", "N136": "H135 1.02, H138 1.03, H137 1.11, Al94 1.90", "H137": "N136 1.11", "Mo145": "N133 1.80, F149 1.86, F147 1.90, F151 1.90, F148 1.91, F150 1.91", "F146": "none"}, "bader_charges_e": {"N133": -1.47, "N136": -1.48, "H137": 0.56, "Mo145": 2.95, "F146": -0.78}, "gap_eV": {"r²SCAN+rVV10": 2.36, "HSE06-D3(BJ)": 3.05}, "dipole_e_Å": -2.59, "other_bonds_since_the_reactants": "N119–H134 and H135–N136 formed, and N133–H134 and N133–H135 parted"}, {"state": "saddle 2", "is": "a saddle", "energy_eV": -1.08, "lengths_Å": {"Mo145–N133": 1.79, "N136–H137": 2.15, "Mo145–F146": 4.03, "H137–F146": 0.94}, "angles_deg": {"F146–Mo145–N133": 94}, "imaginary_wavenumber_per_cm": 331, "bonded_neighbours_Å": {"N133": "Mo145 1.79, Al93 1.95", "N136": "H138 1.01, H135 1.01, Al94 1.83", "H137": "F146 0.94", "Mo145": "N133 1.79, F149 1.89, F148 1.89, F150 1.90, F147 1.91, F151 1.91", "F146": "H137 0.94"}, "bader_charges_e": {"N133": -1.43, "N136": -1.55, "H137": 0.73, "Mo145": 2.93, "F146": -0.75}, "gap_eV": {"r²SCAN+rVV10": 1.89, "HSE06-D3(BJ)": 3.0}, "dipole_e_Å": -2.41, "other_bonds_since_the_reactants": "N119–H134 and H135–N136 formed, and N133–H134 and N133–H135 parted"}, {"state": "the path's end", "is": "a minimum", "energy_eV": -1.58, "lengths_Å": {"Mo145–N133": 1.79, "N136–H137": 3.48, "Mo145–F146": 4.07, "H137–F146": 0.95}, "bonded_neighbours_Å": {"N133": "Mo145 1.79, Al93 1.97", "N136": "H135 1.01, H138 1.01, Al94 1.83", "H137": "F146 0.95", "Mo145": "N133 1.79, F150 1.88, F151 1.89, F148 1.90, F147 1.91, F149 1.94", "F146": "H137 0.95"}, "bader_charges_e": {"N133": -1.4, "N136": -1.55, "H137": 0.76, "Mo145": 2.92, "F146": -0.77}, "gap_eV": {"r²SCAN+rVV10": 1.76, "HSE06-D3(BJ)": 2.86}, "dipole_e_Å": -2.31, "other_bonds_since_the_reactants": "N119–H134 and H135–N136 formed, and N133–H134 and N133–H135 parted"}, {"state": "the surface after the step", "is": "a minimum", "lengths_Å": {"Mo145–N133": 1.79}, "bonded_neighbours_Å": {"N133": "Mo145 1.79, Al93 1.95", "N136": "H135 1.01, H138 1.01, Al94 1.83", "Mo145": "N133 1.79, F149 1.89, F151 1.89, F150 1.90, F148 1.91, F147 1.91"}, "bader_charges_e": {"N133": -1.43, "N136": -1.54, "Mo145": 2.94}, "gap_eV": {"r²SCAN+rVV10": 2.1, "HSE06-D3(BJ)": 3.1}, "band_edges_from_the_vacuum_eV": {"r²SCAN+rVV10": {"highest_filled": -7.53, "lowest_empty": -5.44}, "HSE06-D3(BJ)": {"highest_filled": -8.27, "lowest_empty": -5.17}}, "dipole_e_Å": -2.32, "other_bonds_since_the_reactants": "N119–H134 and H135–N136 formed, and N133–H134 and N133–H135 parted"}, {"state": "the leaving gas", "is": "a molecule of HF", "lengths_Å": {"H137–F146": 0.92}, "bonded_neighbours_Å": {"H137": "F146 0.92", "F146": "H137 0.92"}, "bader_charges_e": {"H137": 0.72, "F146": -0.72}, "homo_lumo_gap_eV": {"r²SCAN+rVV10": 9.73, "HSE06-D3(BJ)": 10.74}}], "vibrations_at_its_top": {"method": "r²SCAN+rVV10, harmonic, with imaginary wavenumbers written as negative", "moving_atoms": "H10F6MoN3", "zero_point_energy_less_the_reactants_eV": 0.07, "wavenumbers_per_cm": [3554, 3425, 3381, 3356, 3309, 3283, 3239, 2841, 2750, 2167, 1685, 1655, 1636, 1625, 1535, 1431, 1391, 1234, 1194, 1178, 1065, 986, 948, 878, 846, 786, 697, 666, 654, 645, 617, 595, 583, 572, 536, 483, 473, 441, 420, 414, 394, 370, 353, 339, 314, 312, 305, 297, 267, 233, 216, 211, 186, 150, 132, 114, 83, 75, 48, -135]}, "positions_Å": {"saddle 1": "Al93 7.16 0.02 15.19; Al94 7.16 3.10 15.00; N133 7.11 0.05 17.08; H135 8.13 2.70 17.19; N136 7.30 3.20 16.87; H137 6.56 2.88 17.62; H138 7.44 4.21 17.06; Mo145 7.05 0.10 18.88; F146 5.75 2.48 18.65; F147 6.88 0.47 20.73; F148 6.71 -1.79 19.12; F149 5.16 0.01 18.98; F150 8.78 -0.71 19.14; F151 8.17 1.64 18.98", "the surface after the step": "Al93 7.17 0.00 15.19; Al94 7.17 3.10 15.11; N133 7.19 -0.10 17.14; H135 7.63 2.50 17.51; N136 7.22 3.22 16.93; H138 6.36 3.49 17.40; Mo145 7.17 -0.13 18.93; F147 7.19 -0.12 20.84; F148 6.20 -1.77 19.09; F149 5.54 0.79 19.13; F150 8.71 -1.23 19.12; F151 8.17 1.46 19.12"}, "notes_on_the_results": {"doubts": ["Its path starts from a form in which a proton has moved. The one way there that DFT traced has a saddle above the rest of its path, at about -0.07 eV in r²SCAN+rVV10. The bound molecule lies behind that too, so it counts in the rate from the gas, but not in the barrier from there. Another way might be lower.", "By the path's start, N133–H134 and N133–H135 parted too. The energies include that."]}}], "rates": {"about": "Rates are by transition-state theory, from each named method's energies on r²SCAN+rVV10's structures, with a value for each temperature. The spread is the range of the methods' logarithms. rev-vdW-DF2 and optB88-vdW are close kin, so their agreement shows little. Gases are ideal, with their translation, rigid rotation, symmetry number and spin. Calculated vibrations are r²SCAN+rVV10's harmonic ones, of the whole molecule and of the surface's light atoms that it engages. A small imaginary one counts as real, and any under 50 cm⁻¹ is raised to that. Every site is taken to cover 0.2 nm², to match the calculated one, to ignore its neighbours and to trap each molecule that strikes it while it's empty. Desorption follows from that by detailed balance. Where an earlier saddle lies between the gas and the bound molecule, desorption has to cross that too. “At once” marks a constant over kT/h, about 10¹³ s⁻¹, where this theory fails and no spread is given. A reaction's rate is how fast an unreacted site is converted for good, if that were its only reaction. A product can fall back until its by-product leaves, or until a further step uses it up, which is assumed to take a second. Only the time that a site spends unreacted is counted, so a rate can exceed that step's. The rate includes the wait for a molecule, so it can't exceed the collisions, and methods that all reach that limit may still differ on the barrier. Tunnelling, other conformers and a weakly bound molecule's free gliding are left out, so the spread isn't the whole error. These are single steps on an ideal face, and not rates of growth.", "celsius": [150, 250, 350, 450], "gas_pressure_Pa": 10, "log10_collisions_with_a_site_per_second": [4.2, 4.2, 4.2, 4.1], "the_whole_molecule": {"vibrations": "calculated", "entropy_of_adsorption_J_per_mol_K_at_250_C_and_1_bar": -217, "desorption": {"log10_prefactor_per_second_at_250_C": 14.4, "arrhenius_activation_energy_eV_at_250_C": {"r²SCAN+rVV10": 1.38, "rev-vdW-DF2": 1.32, "optB88-vdW": 1.31, "HSE06-D3(BJ)": 1.68}, "log10_rate_constant_per_second": {"r²SCAN+rVV10": [-2.0, 1.1, 3.3, 4.8], "rev-vdW-DF2": [-1.3, 1.7, 3.7, 5.3], "optB88-vdW": [-1.2, 1.8, 3.8, 5.3], "HSE06-D3(BJ)": [-5.5, -1.7, 0.9, 2.8], "spread": [4.3, 3.5, 2.9, 2.5]}}, "log10_share_of_sites_taken_if_it_did_not_react": {"r²SCAN+rVV10": [0.0, -1.4, -3.6, -5.2], "rev-vdW-DF2": [-2.5, -5.0, -6.6, -7.8], "optB88-vdW": [-0.8, -3.5, -5.4, -6.8], "HSE06-D3(BJ)": [0.0, -1.0, -3.2, -4.9], "ωB97M-V": [0.0, -1.8, -4.0, -5.5], "spread": [2.5, 4.0, 3.4, 2.9]}}, "reactions": [{"equation": "N–H* + MoF₆ → N–MoF₅* + HF", "vibrations": "calculated", "over_its_transition_state_from_the_bound_molecule": {"log10_prefactor_per_second_at_250_C": 13.4, "arrhenius_activation_energy_eV_at_250_C": {"r²SCAN+rVV10": 0.45, "rev-vdW-DF2": 0.38, "optB88-vdW": 0.39, "HSE06-D3(BJ)": 0.34}, "log10_rate_constant_per_second": {"r²SCAN+rVV10": [8.0, 9.0, 9.7, 10.2], "rev-vdW-DF2": [8.8, 9.7, 10.3, 10.7], "optB88-vdW": [8.8, 9.7, 10.2, 10.7], "HSE06-D3(BJ)": [9.3, 10.1, 10.6, 11.0], "spread": [1.3, 1.1, 0.9, 0.8]}}, "log10_reverse_rate_constant_per_second": {"r²SCAN+rVV10": [4.1, 5.3, 6.0, 6.6], "rev-vdW-DF2": [3.3, 4.6, 5.5, 6.1], "optB88-vdW": [3.2, 4.5, 5.4, 6.1], "HSE06-D3(BJ)": [2.3, 3.9, 4.9, 5.6], "ωB97M-V": [1.5, 3.2, 4.3, 5.1], "spread": [2.6, 2.1, 1.7, 1.5]}, "desorption_of_its_by_product": {"log10_prefactor_per_second_at_250_C": 15.0, "arrhenius_activation_energy_eV_at_250_C": {"r²SCAN+rVV10": 0.57, "rev-vdW-DF2": 0.48, "optB88-vdW": 0.52, "HSE06-D3(BJ)": 0.49, "ωB97M-V": 0.52}, "log10_rate_constant_per_second": {"r²SCAN+rVV10": [8.3, 9.6, 10.4, 11.0], "rev-vdW-DF2": [9.3, 10.4, 11.1, 11.6], "optB88-vdW": [8.8, 10.0, 10.8, 11.4], "HSE06-D3(BJ)": [9.2, 10.3, 11.0, 11.6], "ωB97M-V": [8.8, 10.0, 10.8, 11.3], "spread": [1.0, 0.8, 0.7, 0.6]}}, "log10_chance_that_a_colliding_molecule_reacts_before_it_leaves": {"r²SCAN+rVV10": [-4.3, -4.5, -4.5, -4.5], "rev-vdW-DF2": [-8.1, -7.5, -7.0, -6.7], "optB88-vdW": [-6.1, -5.9, -5.7, -5.6], "HSE06-D3(BJ)": [-7.3, -6.9, -6.5, -6.3], "spread": [3.8, 3.0, 2.5, 2.2]}, "log10_rate_per_site_per_second": {"r²SCAN+rVV10": [-0.1, -0.3, -0.3, -0.4], "rev-vdW-DF2": [-3.8, -3.3, -2.9, -2.6], "optB88-vdW": [-1.9, -1.7, -1.6, -1.4], "HSE06-D3(BJ)": [-3.1, -2.7, -2.4, -2.1], "spread": [3.7, 3.0, 2.6, 2.2]}}]}, "notes_on_the_results": {"doubts": ["The slab is undoped, so the field of the crystal's spontaneous polarisation isn't screened by carriers. Its lowest empty level lies at its back, which narrows its gap and can take an adsorbate's electron.", "2 of the face's protons moved to, or well towards, another atom under the bound molecule. The binding includes that, and no barrier to it was searched for.", "D3's coefficients for Mo switch near these structures, by a step of about 0.09 eV for each such atom, so HSE06-D3(BJ)'s values are less sure."]}, "run_times": ["placing of the adsorbate's starts, by geometry alone: 3 s on 4 vCPUs (Intel Xeon).", "relaxations with a learned potential, and not DFT, 2 runs (151 atoms): 2 to 37 s each on one shared H100.", "anneals by molecular dynamics, and relaxations with a learned potential, and not DFT, 2 runs (149 to 151 atoms): 44 to 50 s each on one shared H100.", "search for poses with the learned potential PET-MAD-S 1.6.0 and D3 (151 atoms): 1,727 s on 16 vCPUs (AMD EPYC).", "r²SCAN+rVV10 relaxation, with the learned potential PET-MAD choosing the steps, 14 runs (144 to 151 atoms): 25 to 409 s each on 16 vCPUs (AMD EPYC, Intel Xeon).", "r²SCAN+rVV10 single point, with a search for lower electronic states, 15 runs (144 to 151 atoms): 50 to 340 s each on 16 vCPUs (AMD EPYC, Intel Xeon).", "r²SCAN+rVV10 relaxation of a molecule in the DFT code, with the learned potential PET-MAD choosing the steps, 2 runs (2 to 7 atoms): 21 to 32 s each on 8 vCPUs (AMD EPYC).", "r²SCAN+rVV10 single point of a molecule in the DFT code, with a search for lower electronic states, 2 runs (2 to 7 atoms): 19 to 32 s each on 8 vCPUs (AMD EPYC).", "search for the step's paths with the learned potential PET-MAD and D3(BJ) (151 atoms): 7,037 s on 16 vCPUs (AMD EPYC).", "first guesses at the step's saddles with the learned potential PET-MAD and D3(BJ) (151 atoms): 644 s on 16 vCPUs (AMD EPYC).", "searches for saddles and their ends with a learned potential, and not DFT, 3 runs (151 atoms): 35 to 335 s each on one shared H100.", "turning groups about their bonds, with no energies: 4 s on 4 vCPUs (AMD EPYC).", "checks of the proposed structures with the learned potential PET-MAD and D3(BJ) (151 atoms): 4,022 s on 8 vCPUs (AMD EPYC).", "r²SCAN+rVV10 search for saddles and their ends in the DFT code, with the learned potential PET-MAD choosing the steps, 3 runs (151 atoms): 2,159 to 2,884 s each on 16 vCPUs (AMD EPYC, Intel Xeon).", "rev-vdW-DF2 single point of a molecule in the DFT code, with a search for lower electronic states, 2 runs (2 to 7 atoms): 16 to 23 s each on 8 vCPUs (AMD EPYC).", "optB88-vdW single point of a molecule in the DFT code, with a search for lower electronic states, 2 runs (2 to 7 atoms): 19 to 21 s each on 8 vCPUs (AMD EPYC).", "HSE06-D3(BJ) single point of a molecule in the DFT code, with a search for lower electronic states (7 atoms): 9 s on one H200.", "ωB97M-V single point of a molecule in the DFT code, with a search for lower electronic states (7 atoms): 13 s on one H200.", "HSE06-D3(BJ) single point of a molecule in the DFT code, with a search for lower electronic states (2 atoms): 22 s on 8 vCPUs (AMD EPYC).", "ωB97M-V single point of a molecule in the DFT code, with a search for lower electronic states (2 atoms): 59 s on 8 vCPUs (AMD EPYC).", "rev-vdW-DF2 single point, with a search for lower electronic states, 3 runs (144 to 151 atoms): 36 to 90 s each on 16 vCPUs (AMD EPYC, Intel Xeon).", "optB88-vdW single point, with a search for lower electronic states, 3 runs (144 to 151 atoms): 43 to 120 s each on 16 vCPUs (AMD EPYC, Intel Xeon).", "HSE06-D3(BJ) single point, with a search for lower electronic states, 2 runs (144 to 151 atoms): 12 to 17 s each on one H200.", "ωB97M-V single point, with a search for lower electronic states, 2 runs (144 to 151 atoms): 21 to 22 s each on one H200.", "rev-vdW-DF2 single points on 6 structures in the DFT code, with a search for lower electronic states (151 atoms): 278 s on 16 vCPUs (AMD EPYC).", "optB88-vdW single points on 6 structures in the DFT code, with a search for lower electronic states (151 atoms): 422 s on 16 vCPUs (AMD EPYC).", "HSE06-D3(BJ) single points on 6 structures in the DFT code, with a search for lower electronic states (151 atoms): 80 s on one H200.", "ωB97M-V single points on 6 structures in the DFT code, with a search for lower electronic states (151 atoms): 166 s on one H200.", "r²SCAN+rVV10 force constants by finite differences in the DFT code, 15 runs (144 to 151 atoms): 405 to 1,057 s each on 16 vCPUs (AMD EPYC, Intel Xeon).", "r²SCAN+rVV10 force constants by finite differences in the DFT code, 2 runs (2 to 7 atoms): 30 to 161 s each on 8 vCPUs (AMD EPYC).", "HSE06-D3(BJ) single point, with a search for lower electronic states (151 atoms): 129 s on 16 vCPUs (AMD EPYC)."]}